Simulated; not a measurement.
{"formula": "HgTe", "space_group": "P6_3mc", "property": "orbital make-up of the electronic states", "method": {"name": "r²SCAN+rVV10, with Löwdin's projections of the states", "program": "our DFT code", "known_error": "In our tests on 61 crystals, our DFT code and VASP agreed within 0.05 eV on a centre and 1 point on a share nine times in ten, but another choice of orbitals often changes a share by 10 to 60% of itself, and typically moves a centre by 0.1 eV, or by 0.3 for an early metal's d and 0.7 for a metal's p."}, "notes": ["Our DFT code projects the states on free atoms' orbitals, made orthogonal by Löwdin's method, and our own script averages over energy, so counts and shares are approximate.", "A shell's centre is the mean energy of the middle 80% of its filled states, over all its element's atoms, and its marks are the means around their 10% and 90% points. Its count includes its share of the bonds, so a formally empty shell has one too.", "Energies are from the Fermi level, and states are counted down to −17 eV. A shell may have gaps between its marks, so its centre is a mean and needn't be a level. Weight in a distant band can pull a mark far out, and the centre too.", "Densities of states are of both spins, and are converged to about 5%, except beside narrow peaks and in dips. Those at the Fermi level are averaged over about 0.1 eV, so beside a steep edge they take in its tail.", "The rest of the states lies in shells that aren't named, such as most elements' outer s, or in no orbital, as between the atoms. Most metals' empty p shells aren't projected on, so their neighbours' counts and shares take in part of that weight.", "These states are calculated without spin–orbit coupling, which would split Hg 5d and Te 5p."], "caution": "The crystal's structure or ground state is in some doubt; see the notes after the results.", "values": {"filled_shells": {"Hg 5d": {"electrons_per_atom": 10.0, "centre_eV": -7.1, "lower_mark_eV": -7.4, "upper_mark_eV": -6.3}, "Te 5s": {"electrons_per_atom": 1.9, "centre_eV": -11.36, "lower_mark_eV": -11.9, "upper_mark_eV": -7.0}, "Te 5p": {"electrons_per_atom": 4.8, "centre_eV": -2.49, "lower_mark_eV": -6.2, "upper_mark_eV": -0.9}}, "states_at_the_fermi_level_per_eV_per_atom": 0.004, "mean_states_per_eV_per_atom_in_ranges_from_the_fermi_level": {"−1.5 to 0 eV": 0.58, "−0.3 to 0 eV": 0.11, "0 to 0.3 eV": 0.001, "0 to 1.5 eV": 0.045}, "shares_at_the_fermi_level_percent": {"Te 5p": 89, "Hg 5d": 9, "the rest": 2}, "states_at_the_fermi_level_per_eV_per_atom_of_its_element": {"Hg 5d": 0.001, "Te 5s": 0.0, "Te 5p": 0.007}}, "structure": {"cell": {"a": 4.606, "c": 7.571}, "sites": [["Hg", "2b", "1/3", "2/3", 0], ["Te", "2b", "1/3", "2/3", 0.3741]], "relaxed_in": "r²SCAN+rVV10", "starting_structure": "a calculated one from the Alexandria database"}, "ground_state": {"method": "r²SCAN+rVV10", "program": "our DFT code", "energy_above_hull_meV_per_atom": 8, "magnetic_order": "none"}, "notes_on_the_results": {"notes": ["Within 1.5 eV of the Fermi level the density of states, per eV and atom and averaged over about 0.1 eV, is highest (1.35) at −1.40 eV. It stays above half of that from −2.43 to −0.93 eV, which reaches beyond those 1.5 eV. Unaveraged, it is under 0.002, as in a gap or a very light band, from about +0.00 to +0.30 eV.", "The remaining notes are on the crystal's structure and ground state.", "The crystal lies 8 meV per atom above another structure of this formula, a measured one (COD 1537778) in space group F-43m.", "The ground state's bands, in r²SCAN+rVV10, touch or overlap only slightly, and that functional can close a real gap."]}, "run_times": {"this_property": ["Our DFT code, r²SCAN+rVV10 single point with density of states (4 atoms, 405 k-points, 2,601-point k-mesh for the density of states): 38 s on 4 vCPUs (AMD EPYC)."]}}